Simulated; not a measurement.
{"formula": "CsIO3", "space_group": "Pmn2_1", "property": "dielectric response", "method": {"name": "r²SCAN perturbation theory, at 0 K", "program": "dft", "known_error": "In our tests against measurements, in r²SCAN, electronic permittivities of main-group and closed-shell compounds were typically 4% too high (65 crystals), and static ones under 20 were 4% off (85, mostly measured at room temperature)."}, "notes": ["The indices and the reflectance, at normal incidence, hold well below the gap and above the vibrations, and the polarisability is by Clausius and Mossotti's relation. A single permittivity is a mean over directions, and the single index and the reflectance follow from the mean electronic permittivity. The principal indices are listed lowest first, and the birefringence is their spread.", "Tensors have x along a and y in the plane of a and b, and a Born tensor is that of the atom at its site's listed position, with a row for each direction of the field. An element's sites are numbered in the structure's order.", "The listed frequencies are harmonic, at Γ and transverse, with each degenerate set given once. Stability away from Γ wasn't calculated.", "The static permittivity is for a cell that keeps its shape, so it leaves out any part from a piezoelectric strain.", "The values leave out spin–orbit coupling.", "The remaining notes are on the crystal's structure and ground state.", "The gap in r²SCAN is typically 20 to 30% too narrow, by our tests."], "structure": {"cell": {"a": 6.644, "b": 4.676, "c": 6.636}, "sites": [["Cs", "2a", 0, 0.0041, 0], ["I", "2a", 0, 0.522, 0.4829], ["O", "2a", 0, 0.9066, 0.5185], ["O", "4b", 0.2095, 0.4865, 0.3095]], "relaxed_in": "r²SCAN", "starting_structure": "a calculated one from the Materials Project"}, "values": {"static_permittivity": 6.49, "electronic_permittivity": 3.19, "ionic_permittivity": 3.29, "refractive_index": 1.79, "principal_refractive_indices": [1.746, 1.789, 1.823], "birefringence": 0.076, "reflectance_below_the_gap": 0.08, "electronic_polarisability_Å3_per_formula_unit": 10.4, "static_permittivity_tensor": [[6.98, 0, 0], [0, 6.47, 0], [0, 0, 6.01]], "electronic_permittivity_tensor": [[3.32, 0, 0], [0, 3.2, 0], [0, 0, 3.05]], "born_charges_e": [{"site": "Cs", "mean": 1.35, "tensor": [[1.38, 0, 0], [0, 1.35, 0.11], [0, 0.05, 1.33]]}, {"site": "I", "mean": 3.25, "tensor": [[3.67, 0, 0], [0, 3.3, 0.41], [0, 0.63, 2.77]]}, {"site": "O1", "mean": -1.54, "tensor": [[-1.0, 0, 0], [0, -2.55, 0], [0, -0.67, -1.07]]}, {"site": "O2", "mean": -1.53, "tensor": [[-2.02, 0.05, 0.95], [0.32, -1.05, -0.26], [0.51, -0.02, -1.52]]}], "infrared_active_frequencies_cm-1": [54, 56, 72, 78, 79, 79, 108, 117, 137, 147, 163, 300, 305, 316, 338, 352, 739, 742, 747, 768, 797], "permittivity_that_each_adds": [0.01, 0.02, 0.0, 0.6, 0.66, 0.59, 0.04, 0.03, 0.1, 0.23, 0.12, 0.04, 0.1, 0.12, 0.16, 0.04, 0.06, 0.2, 0.14, 0.03, 0.0], "other_optical_frequencies_cm-1": [46, 87, 108, 142, 305, 771], "highest_polar_longitudinal_frequency_cm-1": 808}, "ground_state": {"method": "r²SCAN", "program": "dft", "energy_above_hull_meV_per_atom": 0, "magnetic_order": "none"}, "notes_on_the_results": {"notes": ["Of the 3.29 that the ions add to the mean permittivity, 0.66 comes from the vibration at 79 cm⁻¹ (kinetic energy 57% Cs, 31% I and 12% O), 0.60 from that at 78 cm⁻¹ (57% Cs, 32% I and 11% O) and 0.59 from that at 79 cm⁻¹ (56% Cs, 32% I and 12% O). The polar vibrations' mean frequency, weighted by what each adds and taken over inverse squares, is 99 cm⁻¹.", "The lowest optical vibration's kinetic energy is 61% Cs, 23% I and 16% O, and the highest one's 91% O."]}, "run_times": {"this_property": ["r²SCAN DFPT Γ-point phonons, permittivity and Born charges with their ground state (10 atoms, 48 k-points, further k-points of its own for the field's response): 19 s on 16 vCPUs (AMD EPYC)."]}}